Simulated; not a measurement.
{"formula": "K6InSb3", "space_group": "P1", "property": "electric field gradients and quadrupole couplings", "method": {"name": "r²SCAN+rVV10", "program": "dft", "known_error": "In our tests on 74 crystals, 83 quadrupole couplings of various elements lay typically 10% from the measured ones, and within 25% four times in five, though small ones can be far off."}, "notes": ["The gradients are for atoms at rest. Vzz is the tensor's principal value of largest size. A coupling is the size of eQVzz/h, for the isotope's tabulated quadrupole moment Q (Stone, IAEA, INDC(NDS)-0833, 2021). A site's number counts its element's sites in the structure's order.", "Spin–orbit coupling is left out, which can move the gradients at and beside In and Sb. In our tests it moved some heavy elements' by next to nothing, and Bi's in Bi₂Se₃ by over half.", "The remaining notes are on the crystal's structure and ground state.", "Without spin–orbit coupling, a narrow gap in r²SCAN+rVV10 of a compound of Sb, Te, Hg or Tl can be too wide as well as too narrow.", "With spin–orbit coupling a gap in r²SCAN+rVV10 is usually too narrow, so it needn't be nearer the real one than the gap without."], "caution": "Some of these results are doubtful; see the notes after them.", "structure": {"cell": {"a": 9.584, "b": 9.617, "c": 10.494, "alpha": 72.46, "beta": 81.04, "gamma": 60.39}, "sites": [["K", "1a", 0, 0, 0], ["K", "1a", 0.0103, 0.7555, 0.7277], ["K", "1a", 0.0662, 0.4661, 0.4691], ["K", "1a", 0.1087, 0.3223, 0.8292], ["K", "1a", 0.3263, 0.8979, 0.4914], ["K", "1a", 0.3546, 0.6096, 0.2628], ["K", "1a", 0.3851, 0.6361, 0.8721], ["K", "1a", 0.5993, 0.1182, 0.8556], ["K", "1a", 0.6372, 0.1412, 0.4875], ["K", "1a", 0.6938, 0.6439, 0.9942], ["K", "1a", 0.7098, 0.8524, 0.2683], ["K", "1a", 0.9649, 0.2447, 0.2677], ["In", "1a", 0.342, 0.2819, 0.1253], ["In", "1a", 0.6785, 0.4523, 0.6229], ["Sb", "1a", 0.0564, 0.5847, 0.0993], ["Sb", "1a", 0.3399, 0.9944, 0.114], ["Sb", "1a", 0.3713, 0.4832, 0.6119], ["Sb", "1a", 0.6369, 0.2754, 0.1265], ["Sb", "1a", 0.7036, 0.7242, 0.6373], ["Sb", "1a", 0.9566, 0.15, 0.6356]], "relaxed_in": "r²SCAN+rVV10", "starting_structure": "a guess, made by putting other elements into another crystal's structure, and relaxing or resizing it with learned potentials"}, "values": {"sites": {"K1": {"Vzz_1e21_V_per_m2": 0.6, "asymmetry": 0.74, "isotope": "39K", "quadrupole_coupling_size_MHz": 0.871, "highest_NQR_line_MHz": 0.473}, "K2": {"Vzz_1e21_V_per_m2": 0.67, "asymmetry": 0.78, "isotope": "39K", "quadrupole_coupling_size_MHz": 0.974, "highest_NQR_line_MHz": 0.535}, "K3": {"Vzz_1e21_V_per_m2": -0.83, "asymmetry": 0.82, "isotope": "39K", "quadrupole_coupling_size_MHz": 1.21, "highest_NQR_line_MHz": 0.668}, "K4": {"Vzz_1e21_V_per_m2": -1.59, "asymmetry": 0.58, "isotope": "39K", "quadrupole_coupling_size_MHz": 2.32, "highest_NQR_line_MHz": 1.22}, "K5": {"Vzz_1e21_V_per_m2": -0.81, "asymmetry": 0.35, "isotope": "39K", "quadrupole_coupling_size_MHz": 1.18, "highest_NQR_line_MHz": 0.6}, "K6": {"Vzz_1e21_V_per_m2": 1.31, "asymmetry": 0.62, "isotope": "39K", "quadrupole_coupling_size_MHz": 1.91, "highest_NQR_line_MHz": 1.02}, "K7": {"Vzz_1e21_V_per_m2": -1.64, "asymmetry": 0.29, "isotope": "39K", "quadrupole_coupling_size_MHz": 2.38, "highest_NQR_line_MHz": 1.21}, "K8": {"Vzz_1e21_V_per_m2": -1.61, "asymmetry": 0.54, "isotope": "39K", "quadrupole_coupling_size_MHz": 2.35, "highest_NQR_line_MHz": 1.23}, "K9": {"Vzz_1e21_V_per_m2": 0.86, "asymmetry": 0.95, "isotope": "39K", "quadrupole_coupling_size_MHz": 1.25, "highest_NQR_line_MHz": 0.712}, "K10": {"Vzz_1e21_V_per_m2": -0.58, "asymmetry": 0.59, "isotope": "39K", "quadrupole_coupling_size_MHz": 0.843, "highest_NQR_line_MHz": 0.445}, "K11": {"Vzz_1e21_V_per_m2": -0.85, "asymmetry": 0.53, "isotope": "39K", "quadrupole_coupling_size_MHz": 1.24, "highest_NQR_line_MHz": 0.647}, "K12": {"Vzz_1e21_V_per_m2": -1.07, "asymmetry": 0.45, "isotope": "39K", "quadrupole_coupling_size_MHz": 1.56, "highest_NQR_line_MHz": 0.804}, "In1": {"Vzz_1e21_V_per_m2": 23.5, "asymmetry": 0.04, "isotope": "115In", "quadrupole_coupling_size_MHz": 438, "highest_NQR_line_MHz": 73.0}, "In2": {"Vzz_1e21_V_per_m2": 25.6, "asymmetry": 0.08, "isotope": "115In", "quadrupole_coupling_size_MHz": 477, "highest_NQR_line_MHz": 79.5}, "Sb1": {"Vzz_1e21_V_per_m2": 22.4, "asymmetry": 0.57, "Vzz_axis": "towards a neighbouring In", "isotope": "121Sb", "quadrupole_coupling_size_MHz": 294, "highest_NQR_line_MHz": 83.5}, "Sb2": {"Vzz_1e21_V_per_m2": 23.7, "asymmetry": 0.58, "Vzz_axis": "towards a neighbouring In", "isotope": "121Sb", "quadrupole_coupling_size_MHz": 311, "highest_NQR_line_MHz": 88.2}, "Sb3": {"Vzz_1e21_V_per_m2": 25.2, "asymmetry": 0.42, "Vzz_axis": "along a (towards a neighbouring In)", "isotope": "121Sb", "quadrupole_coupling_size_MHz": 331, "highest_NQR_line_MHz": 96.1}, "Sb4": {"Vzz_1e21_V_per_m2": 23.7, "asymmetry": 0.54, "Vzz_axis": "towards a neighbouring In", "isotope": "121Sb", "quadrupole_coupling_size_MHz": 312, "highest_NQR_line_MHz": 88.9}, "Sb5": {"Vzz_1e21_V_per_m2": 21.5, "asymmetry": 0.64, "Vzz_axis": "towards a neighbouring In", "isotope": "121Sb", "quadrupole_coupling_size_MHz": 282, "highest_NQR_line_MHz": 79.3}, "Sb6": {"Vzz_1e21_V_per_m2": 22.1, "asymmetry": 0.6, "Vzz_axis": "towards a neighbouring In", "isotope": "121Sb", "quadrupole_coupling_size_MHz": 290, "highest_NQR_line_MHz": 82.0}}}, "ground_state": {"method": "r²SCAN+rVV10", "program": "dft", "energy_above_hull_meV_per_atom": 0, "magnetic_order": "none"}, "notes_on_the_results": {"notes": ["By Löwdin's projections, Sb2's p orbital along the axis of Vzz holds 1.22 electrons, and the two across it 1.60 each on average; Sb3's p orbital along the axis of Vzz holds 1.23 electrons, and the two across it 1.63 each on average; Sb4's p orbital along the axis of Vzz holds 1.22 electrons, and the two across it 1.61 each on average. These counts move charge from anions to cations, so they compare only between sites with like neighbours, and to about 0.03 electron. In our tests such counts followed large changes of a gradient, but not always those of about 10%.", "Where the asymmetry is near 1, Vzz's sign and axis say little."]}, "run_times": {"this_property": ["r²SCAN+rVV10 single point with electric field gradients (20 atoms, 60 k-points): 68 s on 16 vCPUs (Intel Xeon).", "r²SCAN+rVV10 single point (20 atoms, 60 k-points): 86 s on 16 vCPUs (Intel Xeon).", "Together these used 41 vCPU-minutes."]}}